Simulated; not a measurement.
{"formula": "C20H24CdCl2N4O10", "space_group": "P-1", "property": "relaxed structure and formation energy", "method": {"name": "r²SCAN+rVV10", "program": "dft", "known_error": "On molecular and organic crystals with hydrogen in our tests, none with a Hubbard U, it put 14 formation energies 0.1 eV per atom below their measured enthalpies, and made volumes 5% too small, on average. Its competing phases and elements may have used any of our builds. Put on one zero, their energies agreed within 0.13 meV per atom in nine of ten, but about one magnetic run in fifty ended in another state."}, "notes": ["The hull is built from a list of measured and predicted phases of these elements, in the same method. Most of those were relaxed by a learned potential and then loosely by DFT, which in a few left the potential's cell as it was.", "The formation energy leaves out zero-point energy, which matters with so much hydrogen.", "The cohesive energy is relative to free atoms, and not to free molecules.", "An organic compound can lie far above the hull and still keep, since its bonds change only over high barriers.", "The groups are judged by their atoms' distances, and leave out bonds to metals.", "A label such as N1 counts that element's sites, in the structure's order.", "The formation energy is relative to N₂ molecules, H₂ molecules, hcp Cd, graphite, O₂ molecules and Cl₂ molecules.", "Our list of phases has no other structure of this formula, so none was compared.", "In a crystal of molecules, the gap in r²SCAN+rVV10 was typically 35 to 45% narrower than by G₀W₀ in our tests."], "structure": {"cell": {"a": 6.998, "b": 9.335, "c": 9.578, "alpha": 79.94, "beta": 82.43, "gamma": 70.52}, "sites": [["N", "2i", 0.044, 0.1962, 0.0895], ["N", "2i", 0.2738, 0.1955, 0.455], ["H", "2i", -0.0122, 0.1688, 0.4648], ["H", "2i", 0.0427, 0.5631, 0.2198], ["H", "2i", 0.145, 0.0504, 0.5974], ["H", "2i", 0.0552, 0.3655, 0.5531], ["H", "2i", 0.1985, 0.0079, 0.4187], ["H", "2i", 0.2803, 0.2773, 0.6436], ["H", "2i", 0.2503, 0.5371, 0.7118], ["H", "2i", 0.3259, 0.1842, 0.9857], ["H", "2i", 0.3368, 0.4205, 0.0672], ["H", "2i", 0.2816, 0.4105, 0.4854], ["H", "2i", 0.4317, 0.663, 0.6237], ["H", "2i", 0.4465, 0.0712, 0.303], ["Cd", "1a", 0, 0, 0], ["C", "2i", 0.0439, 0.4582, 0.1852], ["C", "2i", 0.115, 0.7303, 0.8262], ["C", "2i", 0.1192, 0.5976, 0.7764], ["C", "2i", 0.144, 0.099, 0.4853], ["C", "2i", 0.2017, 0.249, 0.0533], ["C", "2i", 0.2076, 0.3803, 0.0993], ["C", "2i", 0.2206, 0.3204, 0.539], ["C", "2i", 0.281, 0.8023, 0.7902], ["C", "2i", 0.4304, 0.7544, 0.6792], ["C", "2i", 0.4295, 0.1672, 0.3586], ["O", "2i", 0.1054, 0.812, 0.2117], ["O", "2i", 0.2775, 0.9083, 0.8578], ["O", "2i", 0.3348, 0.6517, 0.3776], ["O", "2i", 0.4192, 0.8535, 0.2221], ["O", "2i", 0.4145, 0.6341, 0.1317], ["Cl", "2i", 0.3217, 0.7367, 0.2355]], "relaxed_in": "r²SCAN+rVV10", "before_relaxation": {"source": "a measured one from the Crystallography Open Database", "space_group": "P-1", "cell": {"a": 7.365, "b": 9.361, "c": 9.839, "alpha": 78.66, "beta": 79.38, "gamma": 71.78}, "sites": [["N", "2i", 0.041, 0.1929, 0.0856], ["N", "2i", 0.2916, 0.1899, 0.4517], ["H", "2i", 0.0275, 0.1689, 0.4633], ["H", "2i", 0.0473, 0.5334, 0.2155], ["H", "2i", 0.1483, 0.053, 0.5747], ["H", "2i", 0.15, 0.3945, 0.5042], ["H", "2i", 0.1914, 0.0266, 0.418], ["H", "2i", 0.2143, 0.2713, 0.6327], ["H", "2i", 0.2197, 0.559, 0.7222], ["H", "2i", 0.3, 0.197, 0.9922], ["H", "2i", 0.3104, 0.4082, 0.0716], ["H", "2i", 0.3662, 0.3404, 0.5308], ["H", "2i", 0.4246, 0.681, 0.6419], ["H", "2i", 0.4504, 0.0846, 0.3045], ["Cd", "1a", 0, 0, 0], ["C", "2i", 0.0462, 0.447, 0.1828], ["C", "2i", 0.11, 0.7366, 0.8295], ["C", "2i", 0.1127, 0.608, 0.7799], ["C", "2i", 0.1528, 0.1021, 0.4793], ["C", "2i", 0.1947, 0.2471, 0.0505], ["C", "2i", 0.202, 0.3732, 0.0973], ["C", "2i", 0.2522, 0.3091, 0.5371], ["C", "2i", 0.2718, 0.8114, 0.7908], ["C", "2i", 0.4202, 0.7621, 0.6852], ["C", "2i", 0.4389, 0.1629, 0.3537], ["O", "2i", 0.1165, 0.8067, 0.2003], ["O", "2i", 0.2622, 0.9194, 0.8522], ["O", "2i", 0.299, 0.6704, 0.3723], ["O", "2i", 0.3995, 0.8596, 0.2096], ["O", "2i", 0.4107, 0.6357, 0.1414], ["Cl", "2i", 0.3104, 0.743, 0.2321]]}}, "values": {"formation_energy_eV_per_atom": -0.168, "energy_above_hull_meV_per_atom": 494, "cohesive_energy_eV_per_atom": 4.46, "band_gap_eV": 2.05, "gap_is_direct": false, "least_direct_gap_eV": 2.1, "density_g_per_cm3": 1.9, "volume_Å3_per_atom": 9.49, "magnetic_order": "none", "covalent_groups_of_non_metals_per_formula_unit": {"C10H12N2O": 2, "ClO4": 2}, "dimensions_of_bonding": 0, "is_polar": false, "nearest_neighbours_Å": {"H–C": 1.08, "C–O": 1.27, "N–C": 1.32, "O–Cl": 1.44, "Cd–O": 2.23}, "neighbours": {"N1": "2 C at 1.34 Å (120° apart) and 1 Cd at 2.28 Å", "N2": "3 C (1 at 1.32 and 2 at 1.45 Å)", "H1, H2, H3, H4, H5, H6, H7, H8, H9, H10, H11 and H12": "1 C at 1.08 to 1.09 Å", "Cd": "4 O (2 at 2.23 and 2 at 2.45 Å) and 2 N at 2.28 Å [CdO₄N₂ octahedron, uneven bonds, angles 73 to 107°]", "C1, C3, C6 and C9": "1 H at 1.08 Å and 2 C at 1.39 to 1.41 Å (C–C–C 117 to 119°)", "C2": "1 N at 1.34 Å and 2 C at 1.39 and 1.50 Å", "C4 and C7": "3 H at 1.09 Å and 1 N at 1.45 Å", "C5 and C10": "1 H at 1.09 Å, 1 N at 1.32 to 1.34 Å and 1 C at 1.39 Å (N–C–C 122 to 128°)", "C8": "1 O at 1.27 Å and 2 C at 1.41 and 1.50 Å", "O1": "1 Cl at 1.47 Å and 1 Cd at 2.45 Å (Cl–O–Cd 121°)", "O2": "1 C at 1.27 Å and 1 Cd at 2.23 Å (C–O–Cd 117°)", "O3, O4 and O5": "1 Cl at 1.44 to 1.45 Å", "Cl": "4 O (1 at 1.44, 2 at 1.45 and 1 at 1.47 Å)"}, "lowest_mixture_of_other_formulas": [{"formula": "C", "share_of_atoms": 0.295}, {"formula": "(NH4)2CO3·H2O", "space_group": "Pnma", "share_of_atoms": 0.279, "formation_energy_eV_per_atom": -0.855, "structure_is_from": "OQMD"}, {"formula": "NH4Cl", "space_group": "P-43m", "share_of_atoms": 0.197, "formation_energy_eV_per_atom": -0.706, "structure_is_from": "the Materials Project"}, {"formula": "H2O", "space_group": "R-3", "share_of_atoms": 0.147, "formation_energy_eV_per_atom": -1.067, "structure_is_from": "the Materials Project"}, {"formula": "CdCO3", "space_group": "R-3c", "share_of_atoms": 0.082, "formation_energy_eV_per_atom": -1.547, "structure_is_from": "the Materials Project"}], "energy_above_that_mixture_meV_per_atom": 494}, "measured": ["Measured at 298 K: a = 7.365 Å, b = 9.361 Å, c = 9.839 Å, α = 78.66°, β = 79.38° and γ = 71.78° (Acta Crystallographica E, 2007; COD 2212901). The relaxed volume is 7.5% smaller. In the measured cell, the relaxed fractional coordinates put every atom but H within 0.28 Å of its measured place, and every H within 0.87 Å. A measured place of H is often rough, above all where it was found with X-rays, which hardly see H and put it too near the atom that it is bonded to. One Cl atom's 4 nearest O in the measured crystal lie at a mean of 1.42 Å, and in the relaxed one the same atoms lie at a mean of 1.45 Å. Either the calculation or the measurement may be at fault, since published coordinates are often much less sure than the cell."], "notes_on_the_results": {"notes": ["DFT reaches this structure both by itself and after a learned potential has taken the relaxation's first steps. No distortion of lower symmetry was looked for, except any that an order of spins or orbitals brings, so the crystal may be unstable against one.", "Its volume ends 8% smaller than in the measured structure from which it began. The calculation leaves out thermal and zero-point expansion.", "Through its 2 N and 4 O, Cd shares corners with 2 Cl. Through its 4 O, Cl shares a corner with 1 Cd. That count leaves out C.", "The strongest bonds, judged by their lengths, form separate CdC₂₀O₁₀N₄H₂₄Cl₂ groups, and the shortest contact between those is H–H at 2.34 Å. Between atoms other than H it is C–C at 3.12 Å.", "No moments survive from a start with parallel spins.", "The band gap is indirect, from the zone-boundary point k = (0, 0, 0.5) to Γ. The least direct gap lies at Γ. Here k is in the reciprocal axes of the conventional cell."]}, "run_times": {"relaxation_and_ground_state": ["The learned potential PET-MAD, first guess at the structure, which DFT may not use (61 atoms): 54 s on 4 vCPUs (AMD EPYC).", "r²SCAN+rVV10 single point, 2 runs (61 atoms, 18 k-points, spin-polarised): 21 to 45 s each on 16 vCPUs (Intel Xeon).", "r²SCAN+rVV10 relaxation, 5 runs (61 atoms): from 26 s (72 k-points, 2 steps) to 2.4 min (18 k-points, 23 steps) on 16 vCPUs, summing to 4.8 min.", "r²SCAN+rVV10 single point with band energies, 2 runs (61 atoms, 18 k-points): 10 s (bands at 14 k-points) and 34 s (bands at 77 k-points) on 16 vCPUs.", "Together these used 1.8 vCPU-hours."]}}